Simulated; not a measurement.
{"formula": "C6H2N3O7Tl", "space_group": "P2_1/c", "property": "spin–orbit splittings at the band edges", "method": {"name": "r²SCAN with spin–orbit coupling", "program": "dft", "known_error": "In our tests on 11 semiconductors with no atom heavier than tellurium, r²SCAN's split-off energies were typically 5% under the measured ones (in Carrier and Wei, arXiv:cond-mat/0403409), while its gaps are usually too narrow, and its spin splittings have had only one test against measurement (Sakano et al., arXiv:1205.3005)."}, "notes": ["The bands, and so the gap, were made self-consistent with spin–orbit coupling, with no atom moved.", "The crystal has an inversion, which with time reversal keeps every level twofold, so no band's spins are split.", "Coordinates of k are in the reciprocal axes of the conventional cell.", "The remaining notes are on the crystal's structure and ground state.", "The gap in r²SCAN+rVV10 is typically 20 to 30% too narrow, by our tests."], "caution": "The crystal's structure or ground state is in some doubt; see the notes after the results.", "structure": {"cell": {"a": 3.69, "b": 15.983, "c": 14.867, "beta": 87.6}, "sites": [["Tl", "4e", 0.022, 0.0337, 0.1851], ["C", "4e", 0.2694, 0.6466, 0.9563], ["C", "4e", 0.272, 0.7154, 0.9004], ["C", "4e", 0.3905, 0.6545, 0.0432], ["C", "4e", 0.4165, 0.7035, 0.4257], ["C", "4e", 0.4817, 0.2017, 0.9807], ["C", "4e", 0.5049, 0.731, 0.0765], ["O", "4e", 0.0543, 0.7353, 0.2663], ["O", "4e", 0.0282, 0.6316, 0.7926], ["O", "4e", 0.1825, 0.0748, 0.9877], ["O", "4e", 0.2388, 0.5184, 0.0773], ["O", "4e", 0.4453, 0.6415, 0.3754], ["O", "4e", 0.4811, 0.1082, 0.8643], ["O", "4e", 0.5191, 0.5914, 0.1761], ["N", "4e", 0.1122, 0.7032, 0.8133], ["N", "4e", 0.3829, 0.5832, 0.1017], ["N", "4e", 0.3741, 0.1231, 0.9423], ["H", "4e", 0.1691, 0.5874, 0.9327], ["H", "4e", 0.4144, 0.237, 0.3545]], "relaxed_in": "r²SCAN+rVV10", "starting_structure": "a measured one from the Crystallography Open Database"}, "values": {"r²SCAN_gap_without_the_coupling_eV": 2.08, "r²SCAN_gap_with_the_coupling_eV": 2.08, "valence_top_at": "near k = (0, 0.44, 0.06)", "conduction_bottom_at": "zone-boundary point k = (0.5, 0, 0)", "valence_spin_splitting_meV": 0, "valence_spin_splitting_coefficient_α_eV_Å": 0, "conduction_spin_splitting_meV": 0, "conduction_spin_splitting_coefficient_α_eV_Å": 0}, "ground_state": {"method": "r²SCAN+rVV10", "program": "dft", "energy_above_hull_meV_per_atom": 659, "magnetic_order": "none"}, "notes_on_the_results": {"notes": ["Without the coupling, neither edge is a threefold level that lies clear of the other bands, so no split-off energy is given.", "The remaining notes are on the crystal's structure and ground state.", "The crystal's relaxation moved far from the starting structure.", "Its volume ends 9% smaller and its cell's a ends 7% shorter than in the measured structure from which it began."]}, "run_times": {"this_property": ["r²SCAN single point, 2 runs (76 atoms): 10 s (12 k-points) and 34 s (48 k-points) on 16 vCPUs (AMD EPYC).", "r²SCAN single point with band energies, 2 runs (76 atoms, 12 k-points): 19 s (bands at 10 k-points) and 24 s (bands at 29 k-points) on 16 vCPUs (AMD EPYC).", "r²SCAN+SOC single point with band energies (76 atoms, 12 k-points, with a search for the band edges over many further k-points): 70 s on 16 vCPUs (AMD EPYC).", "Together these used 42 vCPU-minutes."]}}